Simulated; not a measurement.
{"formula": "Sc2Ni2Sn3", "space_group": "Cmcm", "property": "plasma frequency and Fermi velocity", "method": {"name": "r²SCAN", "program": "The DFT code and BoltzTraP2 26.3.1", "known_error": "In our tests on 28 metals, its plasma frequencies missed the measured ones by 13% in the median and were mostly too high, most of all in the magnets Fe and FeSn, at 1.7 and 2.6 times the measured."}, "notes": ["BoltzTraP2 interpolated the bands from 13626 irreducible k-points. The sums over the Fermi surface are at 300 K, without spin–orbit coupling. The plasma frequency is Drude's, unscreened. All electrons are taken to have one mean free path λ, which isn't calculated. Correlations that make electrons heavier are left out.", "The remaining notes are on the crystal's structure and ground state.", "r²SCAN puts grey tin, the reference for Sn, about 0.1 eV per atom too far below white tin, the metal (against the real difference in Mehl et al., arXiv:2010.07168). So a metal's formation energy can be about 0.1 eV too high for each Sn atom, as our fit to measured intermetallics also finds, with a wide scatter. That changes its energy above the hull only where elemental Sn is a competing phase."], "caution": "The crystal's structure or ground state is in some doubt; see the notes after the results.", "values": {"plasma_frequency_eV": 2.88, "rms_fermi_velocity_1e5_m_per_s": 3.44, "resistivity_times_mean_free_path_1e-16_ohm_m2": 22.0, "lowest_plasma_frequency_eV": 2.65, "highest_plasma_frequency_eV": 3.2, "resistivity_times_mean_free_path_along_best_axis_1e-16_ohm_m2": 18.7, "resistivity_times_mean_free_path_along_worst_axis_1e-16_ohm_m2": 26.8}, "structure": {"cell": {"a": 4.206, "b": 18.846, "c": 6.867}, "sites": [["Sc", "4c", 0, 0.0278, 0.25], ["Sc", "4c", 0, 0.8328, 0.25], ["Ni", "8f", 0, 0.2921, 0.548], ["Sn", "4c", 0, 0.2121, 0.25], ["Sn", "8f", 0, 0.4233, 0.0375]], "relaxed_in": "r²SCAN", "starting_structure": "a guess, made by putting other elements into a known structure and scaling its cell"}, "ground_state": {"method": "r²SCAN", "program": "dft", "energy_above_hull_meV_per_atom": 84, "magnetic_order": "none"}, "notes_on_the_results": {"notes": ["The plasma frequency is 3.20 eV along a, 2.76 along c and 2.65 along b, with a root mean square of 2.88. On their own k-mesh, these sums have 0.52 states per eV and atom at the Fermi level.", "The resistivity times λ is 18.7 × 10⁻¹⁶ Ω m² along a, 22.0 along c and 26.8 along b, with a harmonic mean of 22.0.", "The remaining notes are on the crystal's structure and ground state.", "The crystal's relaxation moved far from the starting structure."]}, "run_times": {"this_property": ["r²SCAN single point with band energies, 31 runs (14 atoms, 200 k-points): from 13 s (bands at 62 k-points) to 2.5 min (bands at 1,110 k-points) on 16 vCPUs, summing to 30 min.", "BoltzTraP2, band interpolation and Boltzmann transport, 5 runs (14 atoms, 8 bands): from 2 s (62 irreducible k-points) to 35 s (2,412 irreducible k-points) on 4 vCPUs (AMD EPYC), summing to 48 s.", "BoltzTraP2, band interpolation and Boltzmann transport, 2 runs (14 atoms, 8 bands): 2.3 min (6,663 irreducible k-points) and 14 min (13,626 irreducible k-points) on 32 vCPUs.", "Together these used 17 vCPU-hours."]}}